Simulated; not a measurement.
{"formula": "Sc8Ru2In", "space_group": "Imm2", "property": "relaxed structure and formation energy", "method": {"name": "r²SCAN", "program": "dft", "known_error": "On alloys and other crystals with few anions or none in our tests, it missed measured formation enthalpies by 0.05 eV per atom and volumes by 1.5% on average. Its competing phases and elements may have used any of our builds. Put on one zero, their energies agreed within 0.13 meV per atom in nine of ten, but about one magnetic run in fifty ended in another state."}, "notes": ["A learned potential took the relaxation's first steps, and DFT finished it. No distortion of lower symmetry was looked for, except any that an order of spins or orbitals brings, so the crystal may be unstable against one.", "The hull is built from a list of measured and predicted phases of these elements, in the same method. Most of those were relaxed by a learned potential and then loosely by DFT, which in a few left the potential's cell as it was.", "In our tests the cohesive energies of 22 transition metals missed by 0.4 eV per atom on average, and a compound carries its elements' errors in proportion.", "The states at the Fermi level are averaged over about 0.1 eV.", "A label such as Sc1 counts that element's sites, in the structure's order.", "The formation energy is relative to hcp Sc (ferromagnetic in r²SCAN, unlike the real metal; the moments lower that metal by about 40 meV per Sc atom), hcp Ru and tetragonal In.", "Our list of phases has no other structure of this formula, so none was compared."], "values": {"formation_energy_eV_per_atom": -0.369, "energy_above_hull_meV_per_atom": 49, "cohesive_energy_eV_per_atom": 4.66, "band_gap_eV": 0.0, "states_at_fermi_level_per_eV_per_atom": 0.71, "unenhanced_sommerfeld_coefficient_mJ_per_K2_per_mol_of_atoms": 1.68, "density_g_per_cm3": 4.78, "volume_Å3_per_atom": 21.35, "magnetic_order": "none", "dimensions_of_bonding": 3, "is_polar": true, "nearest_neighbours_Å": {"Sc–Ru": 2.55, "Sc–In": 2.85}, "neighbours": {"Sc1": "1 In at 2.85 Å and 10 Sc at 2.99 to 3.51 Å", "Sc2": "2 Ru at 2.76 Å, 8 Sc (2 at 2.99, 2 at 3.35 and 4 at 3.58 Å) and 2 In at 3.13 Å", "Sc3": "3 Ru (1 at 2.78 and 2 at 3.00 Å), 1 In at 2.87 Å and 10 Sc at 3.04 to 3.58 Å", "Sc4": "3 Ru (1 at 2.64 and 2 at 2.84 Å) and 8 Sc at 3.04 to 3.51 Å", "Sc5": "1 Ru at 2.55 Å, 10 Sc at 3.05 to 3.51 Å and 2 In at 3.14 Å", "Ru": "8 Sc at 2.55 to 3.00 Å", "In": "9 Sc at 2.85 to 3.14 Å"}, "lowest_mixture_of_other_formulas": [{"formula": "Sc11Ru4", "space_group": "Fm-3m", "share_of_atoms": 0.455, "formation_energy_eV_per_atom": -0.411, "structure_is_from": "the Materials Project"}, {"formula": "Sc3In", "space_group": "P6_3/mmc", "share_of_atoms": 0.364, "formation_energy_eV_per_atom": -0.382, "structure_is_from": "the Materials Project"}, {"formula": "Sc2Ru", "space_group": "I4/mmm", "share_of_atoms": 0.182, "formation_energy_eV_per_atom": -0.506, "structure_is_from": "OQMD"}], "energy_above_that_mixture_meV_per_atom": 49}, "structure": {"cell": {"a": 4.934, "b": 14.73, "c": 6.462}, "sites": [["Sc", "2a", 0, 0, 0], ["Sc", "2b", 0, 0.5, 0.239], ["Sc", "4d", 0, 0.172, 0.651], ["Sc", "4d", 0, 0.2088, 0.1146], ["Sc", "4d", 0, 0.3867, 0.7888], ["Ru", "4d", 0, 0.3297, 0.4158], ["In", "2a", 0, 0, 0.4406]], "relaxed_in": "r²SCAN", "before_relaxation": {"source": "a calculated one from the Alexandria database", "space_group": "Imm2", "cell": {"a": 4.916, "b": 14.754, "c": 6.496}, "sites": [["Sc", "2a", 0, 0, 0], ["Sc", "2b", 0, 0.5, 0.2355], ["Sc", "4d", 0, 0.1716, 0.6499], ["Sc", "4d", 0, 0.2085, 0.1114], ["Sc", "4d", 0, 0.3866, 0.7894], ["Ru", "4d", 0, 0.3301, 0.413], ["In", "2a", 0, 0, 0.439]]}}, "notes_on_the_results": {"notes": ["No lower state came from starting with parallel or opposed spins."]}, "run_times": {"relaxation_and_ground_state": ["The learned potential PET-MAD, first guess at the structure, which DFT may not use (11 atoms): 9 s on 4 vCPUs (AMD EPYC).", "r²SCAN single point, 9 runs (11 atoms): from 16 s (144 k-points, light settings) to 69 s (48 k-points, spin-polarised) on 4 vCPUs (AMD EPYC), summing to 6.4 min.", "r²SCAN single point, 3 runs (11 atoms): from 13 s (432 k-points) to 19 s (144 k-points, spin-polarised, light settings) on 16 vCPUs (AMD EPYC), summing to 49 s.", "r²SCAN relaxation (11 atoms, 200 k-points, 6 steps): 28 s on 16 vCPUs (AMD EPYC).", "r²SCAN single point with band energies (11 atoms, 200 k-points, bands at 171 k-points): 19 s on 16 vCPUs (AMD EPYC).", "Together these used 52 vCPU-minutes."]}}